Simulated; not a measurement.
{"formula": "Sr2ZnGe3", "space_group": "Fmmm", "property": "optical response and colour of a metal", "method": {"name": "r²SCAN", "program": "dft", "known_error": "In our tests on 21 metals, its reflectance near 633 nm missed the measured one by 4 percentage points in the median, but by 19 to 28 in copper, TiN and AuAl₂, and in an earlier test by 38 in VN."}, "notes": ["The spectrum is that of independent particles, without local fields or spin–orbit coupling. The free electrons' damping isn't calculated, but taken as 0.1 eV. The transitions between bands are smeared by 0.1 eV, and their lifetimes, which would smooth peaks and dips, are left out.", "A reflectance is a flat surface's at normal incidence, and the colour is that of its mirror reflection in daylight. They and ε are means over polarisations. The film is free-standing and has that mean ε, and the sunlight is AM1.5G. The sphere is far smaller than the wavelength, and a value for a range is a mean over photon energy. The dip is the lowest clear local minimum from 390 to 750 nm, and its place is only rough.", "The lowest plasmon is taken as the first energy at which ε₁ rises through zero with an ε₂ under 2, or under 5 if that zero is sharp. The strongest peak of energy loss can lie far higher. Over 8 eV ε₁ often grazes zero, so the plasmon can be many eV wide, and another zero could have counted. Its energy hasn't been tested against measurement."], "structure": {"cell": {"a": 8.557, "b": 9.345, "c": 14.733}, "sites": [["Sr", "8f", 0.25, 0.25, 0.25], ["Sr", "8h", 0, 0.2401, 0], ["Zn", "8i", 0, 0, 0.3337], ["Ge", "8i", 0, 0, 0.1687], ["Ge", "16n", 0.243, 0, 0.4154]], "relaxed_in": "r²SCAN", "starting_structure": "a calculated one from the Alexandria database"}, "values": {"unscreened_plasma_energy_of_free_electrons_eV": 3.61, "least_unscreened_plasma_energy_over_polarisations_eV": 1.82, "polarisation_of_plasmon_and_onset": "along a", "lowest_plasmon_eV": 12.71, "interband_onset_eV": null, "reflectance_percent": {"450 nm": 46, "550 nm": 38, "633 nm": 34, "650 nm": 35}, "permittivity_at_633_nm": {"ε1": 6.0, "ε2": 9.6}, "dip_in_reflectance": {"wavelength_nm": 610, "reflectance_percent": 34}, "interband_ε2": {"0.5 eV": 22, "0.75 eV": 19, "1 eV": 18, "1.25 eV": 11, "1.5 eV": 10, "2 eV": 9.4, "3 eV": 13, "5 eV": 7.6}, "colour_CIELAB": {"L*": 68, "a*": -1, "b*": -9, "C*": 9}, "sunlight_absorbed_by_an_opaque_piece_percent": 55, "daylight_through_a_10_nm_film_percent": 34, "width_of_hyperbolic_range_eV": 0.0, "absorption_of_a_small_sphere_in_water_um2_per_um3": {"400 to 700 nm": 13, "700 to 1350 nm": 9.8}, "mean_interband_ε2_from_800_to_2500_nm": 15}, "ground_state": {"method": "r²SCAN", "program": "dft", "energy_above_hull_meV_per_atom": 26, "magnetic_order": "none"}, "notes_on_the_results": {"notes": ["The free electrons' plasma energy is 3.61 eV (4.5 along a, 1.8 along b and 3.9 along c). The plasmon is given for light polarised along a, where the crystal conducts best. That polarisation's ε₁ first rises through zero at 1.33 eV, but with an ε₂ of 12 that is too damped to count as a plasmon. The lowest zero that is sharp, or has little loss, is the plasmon at 12.71 eV.", "Up to 8 eV, the mean ε₂ of the transitions between bands has a local peak of 16 at 2.6 eV. For light polarised along a, the ε₂ of the transitions between bands is already over 1 at 0.3 eV, the lowest energy that is looked at, so no onset is given. A clear window, in which it stays under 1 just above the plasmon, is looked for only where the plasmon lies under 5 eV.", "At 633 nm, by axis, ε is 5.4 + 12i along a, 2.8 + 4.6i along b and 9.7 + 12i along c. Depending on the polarisation, it reflects 41% along a, 22% along b and 39% along c, a contrast of 18 points by the unrounded values.", "Between 0.5 and 5 eV, a small sphere of it in water absorbs with its most prominent peak at 1.80 eV, where its cross-section for each volume is 12 μm² per μm³ and ε is 1.7 + 5.9i for the polarisation that absorbs most. By 5 eV that cross-section has risen further, to 63. The sphere's plasmon needs ε₁ near −3.5 and a small ε₂.", "From 2.76 eV to 6.37 eV, ε₁ is negative for one polarisation and positive for another, and that is the widest of several such stretches. But to count as hyperbolic it has to be larger in size than ε₂ in both, and no such range is 0.05 eV wide. Within that stretch it comes nearest at 4.61 eV, where ε is −3.1 + 7.9i along a, 4.0 + 8.0i along b and −4.4 + 8.9i along c."]}, "run_times": {"this_property": ["r²SCAN single point with independent-particle optics (12 atoms, 200 k-points, 100-point k-mesh for the optics, 179 bands, k·p interpolation between the k-points): 3.0 min on 4 vCPUs (Intel Xeon)."]}}